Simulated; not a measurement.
{"formula": "Rb2CeTe3O12", "space_group": "R-3m", "property": "Bader charges", "method": {"name": "r²SCAN, with Bader's analysis of the density", "program": "our DFT code", "known_error": "In our tests on over 100 crystals, our DFT code's and VASP's mean charges of an element differed by 0.01 e in the median, and by about 0.3 e at most, in perchlorates, where our DFT code's match a calculation with all the electrons."}, "notes": ["A Bader charge is not an oxidation state: in a salt it's usually smaller, and in an alloy it also counts how the atoms share the space.", "Our own script averages the atoms' charges, and gives any maximum of the density on a bond between two like atoms of a non-metal or metalloid to those atoms.", "The values leave out spin–orbit coupling.", "The remaining notes are on the crystal's structure and ground state.", "The gap in r²SCAN is typically 20 to 30% too narrow, by our tests."], "structure": {"cell": {"a": 7.268, "c": 19.156}, "sites": [["Rb", "6c", 0, 0, 0.3865], ["Ce", "3a", 0, 0, 0], ["Te", "9d", 0.5, 0, 0.5], ["O", "18h", 0.1321, 0.8679, 0.1833], ["O", "18h", 0.1401, 0.8599, 0.9298]], "relaxed_in": "r²SCAN", "starting_structure": "a calculated one from the Alexandria database"}, "values": {"mean_charges_e": {"Rb": 0.92, "Ce": 2.46, "Te": 3.5, "O": -1.23}, "mean_basin_volumes_Å3": {"Rb": 29.9, "Ce": 15.7, "Te": 8.4, "O": 15.8}}, "ground_state": {"method": "r²SCAN", "program": "our DFT code", "energy_above_hull_meV_per_atom": 0, "magnetic_order": "none"}, "run_times": {"this_property": ["Our DFT code, r²SCAN single point with Bader charges (18 atoms, 5×5×5 k-mesh): 40 s on 4 vCPUs (Intel Xeon)."]}}